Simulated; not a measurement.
{"formula": "Ba2GeO2S2", "space_group": "P2_1/m", "property": "refractive index and optical absorption", "method": {"name": "r²SCAN by independent particles, moved to HSE06's gap, without excitons, local fields, phonons or spin–orbit coupling", "program": "dft", "known_error": "In our tests on 54 crystals with direct gaps over 1.2 eV, it missed the refractive index measured below the gap by 3% on average, while Abbe numbers were about a quarter too high, and absorption near the edge was often only half the measured."}, "notes": ["Coordinates of k are in the reciprocal axes of the conventional cell.", "The remaining notes are on the crystal's structure and ground state.", "The gap in r²SCAN is typically 20 to 30% too narrow, by our tests."], "structure": {"cell": {"a": 6.651, "b": 6.207, "c": 8.037, "beta": 107.91}, "sites": [["Ba", "2e", 0.1878, 0.25, 0.0347], ["Ba", "2e", 0.2089, 0.25, 0.5516], ["Ge", "2e", 0.7728, 0.25, 0.1984], ["O", "4f", 0.0546, 0.5249, 0.7537], ["S", "2e", 0.5955, 0.25, 0.3875], ["S", "2e", 0.6207, 0.25, 0.914]], "relaxed_in": "r²SCAN", "starting_structure": "a calculated one from the Open Quantum Materials Database"}, "values": {"refractive_index_at_long_wavelengths": 2.02, "electronic_permittivity": 4.1, "refractive_index_at_589_nm": 2.08, "refractive_index_at_589_nm_by_polarisation": {"along b": 2.01, "nearly perpendicular to the bc plane": 2.06, "at 5° from c": 2.17}, "birefringence_at_long_wavelengths": 0.133, "birefringence_at_589_nm": 0.153, "abbe_number": 27, "onset_of_direct_absorption_at_1_per_μm_eV": 4.72, "onset_above_band_gap_eV": 0.71, "onset_of_direct_absorption_at_10_per_μm_eV": 5.08, "direct_absorption_at_589_nm_per_μm": 0, "efficiency_of_an_ideal_solar_cell_0.5_μm_thick_by_direct_absorption_percent": 0.0}, "ground_state": {"method": "r²SCAN", "program": "dft", "energy_above_hull_meV_per_atom": 16, "magnetic_order": "none"}, "notes_on_the_results": {"notes": ["Every transition is moved up by 0.70 eV, which makes the least direct gap 4.02 eV, as in HSE06. That is also its band gap, to within 0.02 eV.", "The transition across r²SCAN's least direct gap, at the zone-boundary point k = (0.5, 0, 0), is forbidden or nearly so: its Kane energy 2|p|²/m is under 0.01 eV. The first transition at that point whose mean Kane energy is 1 eV or more lies 0.71 eV higher.", "Direct absorption that is under 1 per μm, but can still matter in a thick piece, begins at the least direct gap of 4.02 eV.", "Some polarisation reaches 1 per μm at 4.61 eV, and at 4.92 eV all of them do, a spread of 0.31 eV. The first polarisation lies along b and the last at 41° from a, 90° apart.", "Up to 11 eV, the mean ε₂, smoothed, has a peak of 7.2 at 6.9 eV.", "The onsets share the error of HSE06's gap. In our tests on crystals other than halides to which it gave 4 to 6 eV, HSE06 missed 14 measured band gaps by 0.4 eV on average, nearly always too narrow, and 28 edges of absorption by as much, either way."]}, "run_times": {"this_property": ["HSE06 single point with band energies (14 atoms, 3×3×3 k-mesh, bands at 4 k-points): 23 s on 16 vCPUs (AMD EPYC).", "r²SCAN single point with independent-particle optics, 2 runs (14 atoms, 60 k-points): 28 s (1 k-point for the optics, 48 empty bands) and 12 min (80 empty bands) on 4 vCPUs (AMD EPYC).", "Together these used 54 vCPU-minutes."]}}